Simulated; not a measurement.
{"formula": "Cs2LaBiS4", "space_group": "P2/m", "property": "refractive index and optical absorption", "method": {"name": "r²SCAN+rVV10 by independent particles, moved to HSE06's gap, without excitons, local fields, phonons or spin–orbit coupling", "program": "dft", "known_error": "In our tests on 54 crystals with direct gaps over 1.2 eV, it missed the refractive index measured below the gap by 3% on average, while Abbe numbers were about a quarter too high, and absorption near the edge was often only half the measured."}, "notes": ["If p, d or f levels of Bi form a band edge, spin–orbit coupling mixes them, which can shrink the spread between polarisations. r²SCAN+rVV10 misplaces the f levels of La, so the transitions from or to them are unreliable.", "The onsets share the error of HSE06's gap. In our tests on 56 compounds of Tl, Pb or Bi, HSE06 without spin–orbit coupling missed the measured gap by 0.5 eV on average, and was usually too wide.", "Coordinates of k are in the reciprocal axes of the conventional cell.", "The remaining notes are on the crystal's structure and ground state.", "Without spin–orbit coupling, the gap in r²SCAN+rVV10 of a compound of Pb, Bi or Po can be far wider than the real one, as it is in PbTe and Bi₂Te₃.", "With spin–orbit coupling a gap in r²SCAN+rVV10 is usually too narrow, so it needn't be nearer the real one than the gap without."], "caution": "Some of these results are doubtful; see the notes after them.", "values": {"refractive_index_at_long_wavelengths": 2.42, "electronic_permittivity": 5.87, "refractive_index_at_589_nm": 2.61, "refractive_index_at_589_nm_by_polarisation": {"nearly perpendicular to the ab plane": 2.47, "at 4° from a": 2.65, "along b": 2.7}, "birefringence_at_long_wavelengths": 0.157, "birefringence_at_589_nm": 0.223, "abbe_number": 9.6, "onset_of_direct_absorption_at_1_per_μm_eV": 3.04, "onset_above_band_gap_eV": 0.47, "onset_of_direct_absorption_at_10_per_μm_eV": 3.53, "direct_absorption_at_589_nm_per_μm": 0, "efficiency_of_an_ideal_solar_cell_0.5_μm_thick_by_direct_absorption_percent": 3.6}, "structure": {"cell": {"a": 7.328, "b": 4.237, "c": 8.399, "beta": 106.92}, "sites": [["Cs", "1a", 0, 0, 0], ["Cs", "1e", 0.5, 0.5, 0], ["La", "1f", 0, 0.5, 0.5], ["Bi", "1g", 0.5, 0, 0.5], ["S", "2m", 0.2342, 0, 0.6907], ["S", "2n", 0.2734, 0.5, 0.3093]], "relaxed_in": "r²SCAN+rVV10", "starting_structure": "a calculated one from the Alexandria database"}, "ground_state": {"method": "r²SCAN+rVV10", "program": "dft", "energy_above_hull_meV_per_atom": 0, "magnetic_order": "none"}, "notes_on_the_results": {"notes": ["Every transition is moved up by 0.38 eV, which makes the least direct gap 2.93 eV, as in HSE06. The band gap in HSE06 is 2.57 eV, and without phonons nothing is absorbed between the two.", "The transition across r²SCAN+rVV10's least direct gap, at the zone-boundary point k = (0.5, 0, 0), is allowed: its Kane energy 2|p|²/m is 1.26 eV, as a mean over polarisations.", "Some polarisation reaches 1 per μm at 2.95 eV, and at 3.43 eV all of them do, a spread of 0.48 eV. The first polarisation lies at 28° from a and the last at 32° from c, 69° apart.", "Up to 10 eV, the mean ε₂, smoothed by 0.1 eV, has peaks of 11 at 4.9 eV and 5.1 at 7.4 eV.", "Sunlight (AM1.5G) offers 5.3 mA/cm² above the band gap of 2.57 eV, of which a film 500 nm thick on a mirror, with no reflection at its front, absorbs 1.8 by direct transitions. With only the radiative loss of a perfect absorber with that gap, a film's efficiency would be 3.6%. With so indirect a gap a real film also absorbs with a phonon's help, as silicon does, and could be far more efficient.", "Spin–orbit coupling, which is left out, narrows the least direct gap by 0.55 eV, and may move the onsets by as much. The Abbe number would be lower, with the edge so near to blue light. A solar cell's efficiency could be far from this one."]}, "run_times": {"this_property": ["HSE06 single point with band energies (8 atoms, 48 k-points, bands at 5 k-points): 21 s on 16 vCPUs (Intel Xeon).", "r²SCAN+rVV10 single point with independent-particle optics (8 atoms, 72 k-points, 36-point k-mesh for the optics, 90 bands, k·p interpolation between the k-points): 72 s on 4 vCPUs (Intel Xeon).", "r²SCAN+rVV10 single point with independent-particle optics (8 atoms, 72 k-points, 1 k-point for the optics, 31 empty bands): 18 s on 4 vCPUs (AMD EPYC).", "Together these used 12 vCPU-minutes."]}}